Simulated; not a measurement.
{"formula": "Y6RuSn2", "space_group": "P-62m", "property": "magnetic ground state among collinear orders", "method": {"name": "r²SCAN", "program": "dft", "known_error": "On metals with no moment on V to Ni or in an f shell in our tests, it told rightly whether a magnet has a net moment or is an antiferromagnet in 4 of 7, gave moments to 7 of 18 that have no magnetic order, and made weak magnets' moments several times too large. Its competing phases and elements may have used any of our builds. Put on one zero, their energies agreed within 0.13 meV per atom in nine of ten, but about one magnetic run in fifty ended in another state."}, "notes": ["The moments are spins alone, and a site's is that within a sphere whose radius is about 0.4 of its atom's shortest bond.", "A label such as Y1 counts that element's sites, in the structure's order.", "The values with spin–orbit coupling rest on a further run, with no atom moved and the spins started along c. All the others leave it out.", "The polarisation is averaged over about 0.1 eV."], "caution": "Some of these results are doubtful; see the notes after them.", "structure": {"cell": {"a": 8.161, "c": 4.317}, "sites": [["Y", "3f", 0.4027, 0, 0], ["Y", "3g", 0.76, 0, 0.5], ["Ru", "1a", 0, 0, 0], ["Sn", "2d", "1/3", "2/3", 0.5]], "relaxed_in": "r²SCAN", "starting_structure": "a calculated one from the Alexandria database"}, "values": {"magnetic_order": "ferrimagnetic", "kind_of_order_is_decided_in_this_method": false, "net_moment_μB_per_formula_unit": 1.03, "magnetisation_T": 0.048, "site_moments_μB": {"Y1": 0.12, "Y2": 0.06, "Ru": -0.17, "Sn": -0.05}, "spin_polarisation_at_fermi_level_percent": 0, "with_spin_orbit": {"sizes_of_spin_moments_μB": {"Ru": 0.16}, "net_spin_moment_μB_per_formula_unit": 0.97}, "without_it_on_the_same_k_points": {"sizes_of_spin_moments_μB": {"Ru": 0.16}, "net_spin_moment_μB_per_formula_unit": 0.96}, "list_of_orders": [{"order": "parallel spins on Ru with Y1 opposed", "energy_meV_per_magnetic_atom": 0}, {"order": "spins opposed in 2/3 of the Ru–Ru pairs at 8.16 Å", "energy_meV_per_magnetic_atom": 6.8}, {"order": "no moments", "energy_meV_per_magnetic_atom": 11.6}]}, "ground_state": {"method": "r²SCAN", "program": "dft", "energy_above_hull_meV_per_atom": 44}, "notes_on_the_results": {"notes": ["By their coarse meshes of k-points, the list's energies can be several meV off.", "The magnetic order is undecided, since the lowest states are too close to rank with confidence. One of them has opposed spins and no net moment, and the values are for another. Spins are opposed in all of the Ru–Y1 pairs at 3.29 Å and in none of the Y1–Y1 pairs at 4.31 Å. DFT often gives a metal weak moments that the real one lacks, so this one's may not be real.", "This is the lowest state found from six collinear starts. The list's distances and energies, per magnetic atom, are from rougher runs with fewer k-points, on the structure relaxed from parallel spins. With the two compared states relaxed and with the full k-points, the best other state whose large spins aren't parallel lies 0.6 meV per magnetic atom higher. The atoms that count as magnetic here are half of the Y and all of the Ru.", "The best other state, which lay at +11.6 meV per magnetic atom in the rougher runs, has relaxed into a structure that differs from the ground state's by a strain of up to 0.6% and shifts of up to 0.16 Å. A start with parallel spins that is relaxed from there reaches no clearly lower form."]}}